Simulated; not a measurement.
{"formula": "CaMg2(SO4)3", "space_group": "P6_3/m", "property": "surface energy and band edges", "of": {"face": "(1 1 -2 0)", "termination": "half a plane of Ca2Mg4, with O at 0.33 Å, O at 0.48 Å, 2 O at 0.63 Å and 4 O at 1.09 Å beneath it as cut"}, "method": {"name": "r²SCAN on a slab", "program": "dft"}, "notes": ["The cut leaves half of one plane on each side, and a face that ends in a whole plane can have very different values.", "The cut breaks 11.3 Mg–O (2.02 to 2.14 Å) and 5.6 Ca–O (2.40 Å) bonds per nm², for the two new faces together.", "The slab is bare and stoichiometric. A learned potential (PET-OMat) chose its cut and starting positions, from which r²SCAN relaxed it, with its middle held.", "The remaining notes are on the crystal's structure and ground state.", "The gap in r²SCAN is typically 20 to 30% too narrow, by our tests."], "caution": "Some of these results are doubtful; see the notes after them.", "values": {"surface_energy_J_per_m2": null, "ionisation_energy_eV": null, "electron_affinity_eV": null}, "structure": {"cell": {"a": 8.323, "c": 7.381}, "sites": [["Ca", "2b", 0, 0, 0], ["Mg", "4f", "1/3", "2/3", 0.0484], ["S", "6h", 0.3624, 0.033, 0.25], ["O", "6h", 0.0441, 0.203, 0.25], ["O", "6h", 0.1254, 0.5235, 0.25], ["O", "12i", 0.1442, 0.7052, 0.5854]], "relaxed_in": "r²SCAN", "starting_structure": "a calculated one from the Materials Project", "slab": {"atoms": 180, "thickness_A": 20.8, "surface_cell": {"a": 7.38, "b": 14.42, "gamma": 90.0}}}, "ground_state": {"method": "r²SCAN", "program": "dft", "energy_above_hull_meV_per_atom": 6, "magnetic_order": "none"}, "notes_on_the_results": {"notes": ["More than 3.5 Å below the face, neighbouring atoms move 0.6 Å against each other as the slab relaxes, so it may no longer be a piece of this crystal. So its figures are unreliable, and none is given as a value."], "on_the_method": {"known_error": "None applies, since it gives no value."}}, "run_times": {"this_property": ["The learned potential PET-OMat, first guess at the structure, which DFT may not use (36 atoms): 12 s on 4 vCPUs (AMD EPYC).", "The learned potential PET-OMat, screening and relaxations of candidate slabs, 5 runs: from 5.0 min (at most 128 atoms, 1 face) to 19 min (at most 200 atoms, 8 faces) on 16 vCPUs (AMD EPYC), summing to 51 min.", "r²SCAN relaxation in a fixed cell, 8 runs (cell with vacuum): from 35 s (72 atoms, 6 k-points, 8 steps) to 3.5 min (180 atoms, 6 k-points, 6 steps) on 16 vCPUs (AMD EPYC), summing to 13 min.", "r²SCAN single point, 12 runs: from 18 s (72 atoms, 9 k-points, cell with vacuum) to 7.6 min (144 atoms, 35 k-points, cell with vacuum) on 16 vCPUs (AMD EPYC), summing to 21 min.", "r²SCAN single point, 4 runs (36 atoms): from 16 s (36 k-points) to 40 s (48 k-points) on 4 vCPUs (AMD EPYC), summing to 1.8 min.", "r²SCAN single point with band energies, 4 runs (cell with vacuum): from 75 s (108 atoms, 9 k-points, bands at 16 k-points) to 7.1 min (216 atoms, 6 k-points, bands at 17 k-points) on 16 vCPUs (AMD EPYC), summing to 18 min.", "r²SCAN single point with band energies (36 atoms, 3×3×3 k-mesh, bands at 1 k-point): 17 s on 4 vCPUs (AMD EPYC).", "HSE06 single point with band energies (36 atoms, 3×3×3 k-mesh, bands at 1 k-point): 39 s on 16 vCPUs (AMD EPYC).", "HSE06 single point (108 atoms, 2 k-points, cell with vacuum): 94 s on 16 vCPUs (AMD EPYC).", "Together these used 28 vCPU-hours.", "These runs were for 5 cuts of its faces together."]}}